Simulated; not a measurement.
{"formula": "Cu3PSe3S", "space_group": "Cm", "property": "surface energy and band edges", "of": {"face": "(0 0 1)", "terminations": ["half a plane of Cu, with 2 Se at 1.43 Å beneath it as cut", "half a plane of Cu, with Se at 1.24 Å beneath it as cut"]}, "method": {"name": "r²SCAN on a slab, with HSE06 for the band edges that are marked so", "program": "dft", "known_error": "In our tests on ten faces, ionisation energies were on average 0.4 eV off in HSE06 and 0.8 in r²SCAN, and up to 1.1 and 1.7 too low (MgO), and seven faces' affinities 0.3 and 0.4 eV off on average, and up to 0.9 and 1.2; the surface energy is untested."}, "notes": ["The cut leaves half of one plane on each side, and a face that ends in a whole plane can have very different values.", "The cut breaks 10.2 Cu–Se (2.39 Å) and 3.4 Cu–S (2.25 Å) bonds per nm², for the two new faces together.", "The slab's two sides differ, so its energy and stress are their means, and any pair of numbers is in the order of the terminations.", "The slab is bare and stoichiometric. A learned potential (PET-OMat) chose its cut and starting positions, from which r²SCAN relaxed it, with its middle held. A reconstruction may have been missed.", "The remaining notes are on the crystal's structure and ground state.", "r²SCAN puts Cu's and Ag's filled d levels too high, so such a compound's gap is typically 0.6 to 1.1 eV too narrow, and can close."], "caution": "Some of these results are doubtful; see the notes after them.", "values": {"mean_surface_energy_J_per_m2": 0.42, "ionisation_energy_eV": [4.53, 4.69], "electron_affinity_eV": [4.1, 4.26], "ionisation_energy_hse06_eV": [4.89, 5.13], "electron_affinity_hse06_eV": [3.76, 4.0], "mean_tensile_surface_stress_averaged_over_directions_N_per_m": 0.0, "outer_atoms_move_out_from_slab_middle_A": [{"Cu": -1.13}, {"Cu": -1.04}]}, "structure": {"cell": {"a": 7.631, "b": 7.695, "c": 6.525, "beta": 125.21}, "sites": [["Cu", "2a", 0, 0, 0], ["Cu", "4b", 0.0215, 0.2646, 0.5257], ["P", "2a", 0.5215, 0, 0.0083], ["Se", "2a", 0.1551, 0, 0.7593], ["Se", "4b", 0.1388, 0.2603, 0.2568], ["S", "2a", 0.6315, 0, 0.7748]], "relaxed_in": "r²SCAN", "starting_structure": "a calculated one from the Open Quantum Materials Database", "slab": {"atoms": 32, "thickness_A": 21.3, "surface_cell": {"a": 5.42, "b": 5.42, "gamma": 90.5}}}, "ground_state": {"method": "r²SCAN", "program": "dft", "energy_above_hull_meV_per_atom": 11, "magnetic_order": "none"}, "notes_on_the_results": {"notes": ["Relaxing moves Cu atoms by up to 1.1 Å, so the values are of a face that has rearranged, and may no longer end as it was cut.", "The remaining notes are on the crystal's structure and ground state.", "The crystal lies 11 meV per atom above another structure of this formula, one from our own calculations in space group Pmn2_1."]}, "run_times": {"this_property": ["The learned potential PET-OMat, first guess at the structure, which DFT may not use (8 atoms): 16 s on 4 vCPUs (AMD EPYC).", "The learned potential PET-OMat, screening and relaxations of candidate slabs, 3 runs (at most 128 atoms): from 45 s (1 face) to 2.8 min (14 faces) on 16 vCPUs, summing to 4.7 min.", "r²SCAN single point, 23 runs: from 22 s (16 atoms, 105 k-points) to 7.5 min (80 atoms, 48 k-points, cell with vacuum) on 16 vCPUs, summing to 46 min.", "r²SCAN single point, 5 runs: from 32 s (24 atoms, 9 k-points, cell with vacuum) to 79 s (16 atoms, 108 k-points) on 4 vCPUs (AMD EPYC), summing to 4.0 min.", "r²SCAN relaxation in a fixed cell, 10 runs (cell with vacuum): from 42 s (24 atoms, 16 k-points, 5 steps) to 5.8 min (80 atoms, 20 k-points, 6 steps) on 16 vCPUs (AMD EPYC), summing to 22 min.", "HSE06 single point with band energies (8 atoms, 100 k-points, bands at 3 k-points): 33 s on 16 vCPUs (AMD EPYC).", "r²SCAN single point with band energies, 2 runs (8 atoms, bands at 1 k-point): 13 s (100 k-points) and 24 s (128 k-points) on 4 vCPUs (AMD EPYC).", "r²SCAN single point with band energies, 2 runs (cell with vacuum): 1.7 min (32 atoms, 36 k-points, bands at 38 k-points) and 4.5 min (80 atoms, 15 k-points, bands at 17 k-points) on 16 vCPUs (AMD EPYC).", "HSE06 single point, 4 runs (cell with vacuum): from 6.9 min (24 atoms, 9 k-points) to 91 min (48 atoms, 6 k-points) on 16 vCPUs (AMD EPYC), summing to 3.4 h.", "Together these used 76 vCPU-hours.", "These runs were for 5 cuts of its faces together."]}}